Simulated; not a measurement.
{"formula": "CsBa2PuO6", "space_group": "P2_1/c", "property": "relaxed structure and formation energy", "method": {"name": "r²SCAN", "program": "dft", "known_error": "On compounds of Pa to Cm in our tests, with or without rVV10, it missed over 50 measured formation enthalpies by 0.07 to 0.08 eV per atom and 147 volumes by 2.2% on average."}, "notes": ["A learned potential took the relaxation's first steps, and DFT finished it. No distortion of lower symmetry was looked for, except any that an order of spins or orbitals brings, so the crystal may be unstable against one.", "The values with spin–orbit coupling rest on a further run, with no atom moved and the spins started along c. All the others leave it out. With Pa to Cm we haven't tested the coupling's effect on the formation energy against measurement, and it can differ much between functionals and between programs.", "The hull is built from a list of measured and predicted phases of these elements, in the same method. Most of those were relaxed by a learned potential and then loosely by DFT, which in a few left the potential's cell as it was.", "In our tests the cohesive energies of Th to Cm missed by up to 1 eV per atom.", "The density takes Pu's mass number as 244.", "A label such as O1 counts that element's sites, in the structure's order.", "The formation energy is relative to bcc Cs, bcc Ba, distorted δ-Pu (not its usual form, antiferromagnetic in r²SCAN, unlike the real metal) and O₂ molecules.", "Our list of phases has no other structure of this formula, so none was compared.", "A partly filled 5f shell has several states in r²SCAN, and a calculation can end in one that is up to 0.1 eV per atom above the lowest, with another gap and another ranking of the magnetic orders.", "The moments on plutonium are the spins alone, without the orbital moment, which opposes the spin and is usually as large or larger. The real moments on plutonium, and their order, may be quite different, or they may vanish.", "Plutonium has no stable isotope, so this crystal is radioactive.", "With spin–orbit coupling a gap in r²SCAN is usually too narrow, so it needn't be nearer the real one than the gap without.", "r²SCAN can choose the wrong magnetic order, or give one to a crystal that really has none."], "caution": "Some of these results are doubtful; see the notes after them.", "structure": {"cell": {"a": 6.283, "b": 6.84, "c": 10.998, "beta": 123.88}, "sites": [["Cs", "2a", 0, 0, 0], ["Ba", "4e", 0.2219, 0.0248, 0.7299], ["Pu", "2d", 0.5, 0, 0.5], ["O", "4e", 0.2132, 0.1472, 0.4842], ["O", "4e", 0.2381, 0.7074, 0.8739], ["O", "4e", 0.4449, 0.1296, 0.3203]], "relaxed_in": "r²SCAN", "before_relaxation": {"source": "a calculated one from the Alexandria database", "space_group": "P2_1/c", "cell": {"a": 6.334, "b": 6.885, "c": 11.235, "beta": 123.63}, "sites": [["Cs", "2a", 0, 0, 0], ["Ba", "4e", 0.2203, 0.024, 0.7269], ["Pu", "2d", 0.5, 0, 0.5], ["O", "4e", 0.2113, 0.146, 0.4847], ["O", "4e", 0.2424, 0.7102, 0.8774], ["O", "4e", 0.4423, 0.1289, 0.3214]]}}, "values": {"formation_energy_eV_per_atom": -2.719, "energy_above_hull_meV_per_atom": 0, "cohesive_energy_eV_per_atom": 5.22, "band_gap_eV": 2.05, "gap_is_direct": false, "least_direct_gap_eV": 2.17, "density_g_per_cm3": 6.33, "volume_Å3_per_atom": 19.62, "magnetic_order": "ferromagnetic", "kind_of_order_is_decided_in_this_method": false, "net_moment_μB_per_formula_unit": 1.0, "formation_energy_with_spin_orbit_eV_per_atom": -2.785, "band_gap_with_spin_orbit_eV": 1.5, "dimensions_of_bonding": 3, "is_polar": false, "nearest_neighbours_Å": {"Pu–O": 1.99, "Ba–O": 2.64, "Cs–O": 2.81}, "neighbours": {"Cs": "6 O (2 at 2.81, 2 at 3.17 and 2 at 3.24 Å, the nearest two 180° apart) [4 more O at 3.78 to 3.85 Å]", "Ba": "6 O at 2.64 to 2.80 Å [1 more O at 3.61 Å]", "Pu": "6 O (2 at 1.99, 2 at 2.01 and 2 at 2.03 Å) [PuO₆ octahedron, angles 87 to 93°]", "O1": "1 Pu at 1.99 Å, 2 Ba at 2.69 and 2.80 Å and 1 Cs at 2.81 Å", "O2": "1 Pu at 2.03 Å, 2 Ba at 2.66 and 2.75 Å and 1 Cs at 3.24 Å", "O3": "1 Pu at 2.01 Å, 2 Ba at 2.64 and 2.66 Å and 1 Cs at 3.17 Å"}, "shortest_distances_of_other_pairs_Å": {"Ba–Pu": 3.77, "Cs–Ba": 3.87}, "lowest_mixture_of_other_formulas": [{"formula": "Ba2PuO5", "space_group": "C2/c", "share_of_atoms": 0.64, "formation_energy_eV_per_atom": -3.04, "structure_is_from": "Alexandria"}, {"formula": "Cs5PuO6", "space_group": "C2/m", "share_of_atoms": 0.24, "formation_energy_eV_per_atom": -2.05, "structure_is_from": "Alexandria"}, {"formula": "BaO2", "space_group": "I4/mmm", "share_of_atoms": 0.12, "formation_energy_eV_per_atom": -2.087, "structure_is_from": "the Materials Project"}], "energy_above_that_mixture_meV_per_atom": -31}, "notes_on_the_results": {"notes": ["Another state ties with parallel spins, which are shown by convention.", "The lowest orders that were compared lie within 1 meV per magnetic atom of each other, so in this method the crystal would order only below about 10 K, if at all, unless other pairs of spins couple more strongly.", "Through its 6 O, Ba shares edges with 1 Ba and 2 Pu, and corners with 4 Ba (Ba–O–Ba 116 to 126°) and 2 Pu. Through its 6 O, Pu shares edges with 4 Ba, and corners with 4 Ba. That count leaves out Cs.", "The magnetic order is undecided, since the lowest states are too close to rank with confidence.", "The gap depends on the order: in r²SCAN and on the same k-points, another state, with opposed spins and no net moment, has a gap that is 0.07 eV wider.", "The band gap runs from the top of the valence bands at Γ in the minority spin to the bottom of the conduction bands at Γ in the other. The least direct gap within one spin lies at Γ. r²SCAN puts the filled 5f levels of plutonium too high and the empty ones too low, so the real gap may be much wider than r²SCAN's, as it was by 1.5 to 2 eV in our tests of three dioxides."]}, "run_times": {"relaxation_and_ground_state": ["The learned potential PET-OMat, first guess at the structure, which DFT may not use (20 atoms): 12 s on 4 vCPUs (Intel Xeon).", "r²SCAN single point, 4 runs (20 atoms): from 19 s (24 k-points, light settings) to 80 s (24 k-points, spin-polarised) on 4 vCPUs (Intel Xeon), summing to 3.6 min.", "r²SCAN single point, 19 runs (spin-polarised): from 8 s (20 atoms, 36 k-points, light settings) to 3.0 min (40 atoms, 12 k-points, light settings) on 16 vCPUs, summing to 17 min.", "r²SCAN relaxation (20 atoms, 24 k-points, spin-polarised, 8 steps): 65 s on 16 vCPUs (AMD EPYC).", "r²SCAN single point with band energies, 4 runs (20 atoms, spin-polarised): from 18 s (24 k-points, bands at 15 k-points) to 84 s (96 k-points, bands at 25 k-points) on 16 vCPUs, summing to 3.6 min.", "r²SCAN+SOC single point with band energies, 2 runs (20 atoms, 24 k-points): 97 s (bands at 15 k-points) and 15 min (with a search for the band edges over many further k-points) on 16 vCPUs (Intel Xeon).", "Together these used 10 vCPU-hours."]}}